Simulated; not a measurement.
{"material": "amorphous Sb₂₃As₁₇P₉Se₅₁", "nominal_atomic_percent": {"As": 17.0, "P": 9.0, "Sb": 23.0, "Se": 51.0}, "how_its_cells_were_made": "A learned potential (a NEP) cooled 6 melts of about 100 atoms (starting temperature 1200 K) at 0.7 K/ps, under 0.3 GPa, and another, PET-MAD, annealed them. VASP, in r²SCAN+rVV10 without spin, then relaxed each glass's atoms and volume at 0 K. The melts were cooled under a load, which was chosen to bring six trial glasses near their measured densities. So fast a quench leaves more disorder than a real glass has, and the composition may really crystallise or unmix.", "cell": "Number 2 of 6. One cell's values scatter about the glass's.", "atoms_in_the_cell": {"As": 17, "P": 9, "Sb": 24, "Se": 52}, "structure": {"method": "A learned potential's quench, last relaxed in r²SCAN+rVV10 by our DFT code.", "cubic_cell_side_angstrom": 14.275, "positions_angstrom": {"As": [[4.54, 9.16, 5.38], [2.93, 8.53, 7.23], [6.19, 2.89, 4.69], [5.22, 4.86, 3.31], [7.18, 13.91, 13.22], [8.64, 14.21, 11.15], [0.64, 5.65, 9.38], [13.02, 4.76, 14.16], [1.95, 10.58, 1.73], [13.73, 7.33, 5.46], [2.92, 4.01, 3.91], [12.83, 1.16, 7.64], [5.11, 5.57, 13.88], [7.77, 9.91, 7.82], [0.51, 13.56, 6.2], [11.42, 5.03, 7.82], [2.48, 8.5, 0.48]], "P": [[1.58, 0.2, 3.2], [5.99, 13.99, 8.86], [7.28, 12.58, 9.96], [3.36, 7.77, 3.82], [8.49, 4.38, 12.45], [6.16, 12.28, 11.82], [4.32, 0.31, 10.16], [4.08, 12.7, 11.26], [4.97, 12.54, 7.46]], "Sb": [[6.19, 9.88, 12.97], [10.78, 8.31, 13.08], [13.2, 9.05, 7.43], [13.49, 0.54, 11.68], [9.35, 0.35, 4.12], [8.39, 8.37, 5.68], [2.96, 13.37, 13.5], [1.36, 4.07, 0.62], [5.47, 1.76, 11.95], [8.67, 12.19, 0.48], [11.11, 11.72, 10.98], [9.43, 2.3, 7.61], [1.36, 11.61, 9.55], [13.15, 8.14, 1.88], [9.37, 4.25, 1.59], [10.85, 12.83, 6.81], [8.21, 8.38, 1.9], [3.61, 3.42, 7.51], [5.1, 12.97, 3.68], [3.58, 7.66, 10.81], [12.49, 13.86, 1.13], [9.39, 7.27, 10.11], [1.29, 2.24, 10.36], [6.01, 4.6, 11.37]], "Se": [[3.44, 4.97, 9.61], [5.22, 3.68, 1.16], [1.54, 9.15, 3.64], [11.5, 2.04, 5.82], [6.1, 11.32, 0.81], [12.51, 6.61, 9.21], [9.27, 2.6, 13.49], [4.27, 9.45, 8.99], [3.02, 1.64, 13.05], [1.17, 1.38, 5.17], [11.96, 4.95, 2.02], [0.11, 2.95, 8.02], [3.22, 9.72, 12.81], [10.51, 1.08, 1.82], [2.6, 5.24, 5.95], [8.44, 5.96, 14.08], [7.83, 1.96, 10.19], [12.52, 9.74, 11.78], [7.01, 7.35, 10.95], [13.84, 1.45, 14.12], [8.54, 3.23, 4.63], [11.08, 13.27, 13.28], [8.89, 10.38, 12.68], [0.75, 12.74, 12.22], [8.68, 6.34, 3.31], [11.22, 1.43, 9.4], [6.84, 11.6, 6.45], [2.77, 5.57, 13.18], [1.98, 13.76, 8.2], [6.1, 3.87, 6.92], [4.97, 14.27, 5.92], [7.6, 10.0, 3.76], [1.46, 5.55, 2.72], [4.49, 8.18, 1.84], [3.73, 0.57, 2.49], [8.59, 14.17, 7.07], [13.4, 7.16, 13.69], [1.69, 12.48, 4.32], [12.22, 9.21, 5.03], [10.08, 10.67, 8.17], [0.03, 4.32, 11.31], [13.94, 10.53, 1.05], [1.04, 7.85, 10.42], [10.82, 9.35, 1.27], [1.29, 10.36, 6.95], [5.97, 7.34, 6.04], [9.18, 6.11, 7.76], [12.39, 5.38, 5.63], [7.2, 14.13, 2.56], [10.6, 12.21, 4.35], [13.12, 12.4, 9.34], [10.21, 4.98, 11.13]]}}, "density": {"method": "The volume that VASP's r²SCAN+rVV10 gave after the learned potential's quench.", "known_error": "It was about 4% under the measured density in 32 chalcogenide glasses and films.", "g_per_cm3": 4.9}, "thermal_conductivity": {"method": "Calculated by the harmonic theory of Allen and Feldman, in r²SCAN+rVV10 without spin, by our plane-wave PAW DFT code. That relaxed the cell's atoms again at its volume, to 0.003 eV/Å, and found its force constants by perturbation theory, at 300 eV and Γ. They were interpolated to 4×4×4 wavevectors, with the long-ranged forces of the Born charges. A mode's diffusivity sums its couplings to the others by the heat flux, and we gave that sum's delta function a Gaussian's standard deviation of 0.36 meV, which is four spacings of the lower half of the modes. The modes have Bose–Einstein statistics, and the structure is frozen at every temperature. Anharmonicity, the long free paths of sound waves, any electrons' heat and a film's interfaces are left out.", "known_error": "It usually reads low, and it failed its check on changes. For about 35 chalcogenide glasses and films at room temperature, it gave a median of about 0.75 of the measured value, and 0.6 to 1.15 for eight in ten. Most bulk selenides read about 0.7, as did Ge₂Sb₂Te₅, the best-measured film, while one laboratory's films and two Te-rich glasses mostly read high. It followed the changes among bulk Ge–Ga–Se glasses, but among like tellurides it did worse than assuming none. Other temperatures are unchecked, and many such glasses soften or crystallise below 600 K.", "cautions": ["Some of these results are doubtful; see the notes after them."], "at_300_k_w_per_m_k": 0.172, "along_x_y_and_z_at_300_k_w_per_m_k": [0.171, 0.151, 0.194], "by_temperature_w_per_m_k": {"100 K": 0.156, "150 K": 0.165, "200 K": 0.169, "250 K": 0.171, "300 K": 0.172, "400 K": 0.173, "500 K": 0.174, "600 K": 0.174}, "notes_on_the_results": {"cautions": ["In this cell, some interpolated modes away from Γ are imaginary, and are left out."]}}, "dielectric_response": {"method": "Perturbation theory in r²SCAN+rVV10 by our DFT code, on one shifted k-point, with the ions' part from the harmonic modes at Γ. One soft mode can dominate that part in a cell.", "known_error": "These weren't checked against measurements, and defect levels in a quenched cell's gap can inflate them. In 99 chalcogenide cells the electronic constant was a median 6% above that of a method in VASP, and the static one 9%. In this cell, the program warned that the k-points may be too few for this response.", "electronic_dielectric_constant": 13.0, "static_dielectric_constant": 32.7, "mean_born_charges_e": {"As": 1.43, "P": 0.36, "Sb": 3.03, "Se": -1.93}}, "run_times": ["r²SCAN+rVV10 relaxation, perturbation theory with a field and Allen–Feldman sums in our DFT code (102 atoms): 944 s on 16 vCPUs (AMD EPYC)."]}